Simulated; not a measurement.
{"title": "Later ligand exchange, on hydroxylated hexagonal La₂O₃(0001), with 10.0 OH per nm²: first La(iPrCp)₃ binds at O–H and loses iPrCp as iPrCpH; and in this step the grafted group loses iPrCp as iPrCpH to another O–H", "sort": "later ligand exchange", "process": "Steps of this sort occur in a precursor's half-cycle of atomic layer deposition. These molecules and this surface are one of many combinations that were calculated for comparison, and need not be a working process.", "equation": "O–H* + O–La(iPrCp)₂* → (O)₂La(iPrCp)* + iPrCpH", "notation": "A star marks what is bound to the surface. The atoms before a grafted atom count the surface's hydrogens that its ligands have taken, and it may be bonded to more. iPrCp is isopropylcyclopentadienyl.", "surface": "hydroxylated hexagonal La₂O₃(0001), with 10.0 OH per nm², carrying the product of O–H* + La(iPrCp)₃ → O–La(iPrCp)₂* + iPrCpH. Its La atom is bonded to one O and two OH of the face's own", "molecules": ["La(iPrCp)₃, tris(isopropylcyclopentadienyl)lanthanum", "iPrCpH, 1-isopropylcyclopentadiene"], "series": [{"series": "on several surfaces: first La(iPrCp)₃ binds at X–H and loses iPrCp as iPrCpH; and in this step the grafted group loses iPrCp as iPrCpH to another X–H", "what_changes": "the surface", "here": "hydroxylated hexagonal La₂O₃(0001), with 10.0 OH per nm²"}, {"series": "on hydroxylated hexagonal La₂O₃(0001), with 10.0 OH per nm²: first LaL₃ binds at O–H and loses L as HL; and in this step the grafted group loses L as HL to another O–H", "what_changes": "the ligand L", "here": "iPrCp"}, {"series": "on hydroxylated hexagonal La₂O₃(0001), with 10.0 OH per nm²: La(iPrCp)₃ loses one iPrCp after another, the first as it arrives from the gas", "what_changes": "the number of ligands already lost", "here": 1}], "method": {"slab": "The slab was cut from the bulk crystal, with 2 layers of five planes, of which the lowest is held. Water was split on it, at places that were sought with the learned potential PET-MAD and ranked in r²SCAN+rVV10. Its top layer is an oxyhydroxide, with one OH in twelve buried. Its back is bare and relaxed. The cell has r²SCAN+rVV10's own lattice constants. The ending has many forms. This is the lowest that a search found in this cell, and an adsorbate may bring about a lower one. For this record DFT relaxed all but the 45 held atoms of the slab's 146 (La₃₇C₁₆H₃₃O₆₀), in a periodic cell of 11.79 by 11.79 Å at 120° (1.20 nm²) that is 30 Å high.", "dft": "Plane-wave PAW DFT in our DFT code, with a cutoff of 540 eV (around which the plane waves fade out), the Γ point alone, Gaussian smearing of 0.01 eV and a dipole correction. Each gas is one molecule in a box, at the same cutoff. Structures were converged on r²SCAN+rVV10's own forces, to 0.03 eV/Å unless a doubt says otherwise, by our optimiser, in which a learned potential only chooses the next point. Each energy is then a single point with a search for lower electronic states, magnetic ones included. The values in HSE06-D3(BJ), rev-vdW-DF2, RPBE and ωB97M-V are such single points on r²SCAN+rVV10's structures, and not those methods' own minima or saddles. RPBE has no dispersion term, so can put a state that dispersion binds, as it does a large adsorbed molecule, far too high.", "search": "Paths were searched with the potential PET-MAD (PET-MAD-S 1.6, learned from r²SCAN without spin), with D3(BJ) added. From 30 choices of reacting atoms it relaxed 224 poses with the bonds half made, tried to climb from 32 of them to saddles, and drove the bonds from 20 other starts, and found 47 paths, repeats included. The choices were of these sorts: at an OH bonded to three La, with that group's own hydrogen; at an OH bonded to three La, with the proton of a neighbour, an OH bonded to three La; at an O atom bonded to four La, with the proton of a neighbour, an OH bonded to three La. A second learned potential made 192 further searches for saddles. 8 of the lowest paths were then tried in DFT. The record gives one that runs downhill from the gas if there is one, and otherwise the lowest, preferring those without side reactions. Each saddle has a negative curvature in DFT, and was followed down on both sides. A lower path, or another reaction altogether, may exist.", "zero_point_terms": "They are harmonic, from the vibrations of 16 atoms at and around the reacting bonds, with all the others held. Each is for r²SCAN+rVV10's own states, and needn't suit a method whose value is between others. None is given for a value whose free molecule isn't wholly among those atoms.", "warnings": "The optimiser's points go through the program's interface for dynamics, which can warn of a trajectory's energy whenever the search jumps to an unrelated structure. A real change of electronic state at a given structure shows against its single point, and is then listed as a doubt."}, "known_errors": ["This sort of step missed our check against measurements. Against 4 measured apparent activation energies, of silanes with silica's OH and of water with Al–CH₃, with zero-point terms added, r²SCAN+rVV10 was off by 0.27 eV on average (31% of their mean size), and too low in 2. On the same structures the error was 0.26 eV (30%) in HSE06-D3(BJ), 0.28 eV (33%) in rev-vdW-DF2, 0.48 eV (56%) in RPBE. Of 5 differences over 0.3 eV between those cases, r²SCAN+rVV10 had the right sign in 3, and was off by 0.45 eV (55%) on average. One reference was measured in supercritical CO₂, and one is our slope through two measured rates. No barrier of a metal precursor, or on a nitride, was checked. As a rough test of energies, one molecule's ligand exchanges in r²SCAN+rVV10 released this share of a whole cycle's measured heat, which includes the film's condensation: 72% for Al₂O₃.", "In 97 random steps of this kind, searched with one potential, a second search with twice the tries found a path more than 0.1 eV lower, or one with no barrier, in 16, where barriers averaged 0.9 eV. Three slower ones hadn't ended, and neither search can find a mechanism that wasn't among its routes.", "On our structures, mostly of non-metals, VASP's single points repeated 133 of r²SCAN+rVV10's barriers to 0.008 eV on average (1% of their mean size), and 159 reaction energies to 0.012 eV (1%). A finer k-mesh moved such values by under 0.01 eV on average (under 1%), and by 0.17 eV at most.", "Energies are electronic ones, extrapolated to no smearing, with no zero-point, thermal or entropy terms and no spin–orbit coupling. They hold for this slab and coverage, and the slab's size wasn't varied for this case."], "reacting_bonds": {"site_and_mechanism": "at an OH bonded to three La, with the proton of a neighbour, an OH bonded to three La", "bonds_to_form": ["H96–C109"], "bonds_to_break": ["O93–H96"], "bonds_free_to_break_or_stay": ["La108–C109", "La108–C110", "La108–C114", "La108–C115", "La108–C116"]}, "outcome": "One saddle was found on the path. The path's largest rise is from the surface before the step to the products apart.", "values": [{"quantity": "barrier", "definition": "The energy of the saddle less that of the surface before the step. The path itself starts 0.06 eV above the latter, and no barrier between those two was calculated.", "eV": {"r²SCAN+rVV10": 0.89, "HSE06-D3(BJ)": 1.01, "rev-vdW-DF2": 0.77, "RPBE": 0.82, "ωB97M-V": 1.08}, "agreement": "The slab's 4 methods with dispersion span 0.31 eV, or 35% of r²SCAN+rVV10's value.", "zero_point_term_to_add_eV": {"r²SCAN+rVV10": -0.07}}, {"quantity": "reverse barrier", "definition": "The energy of the saddle less that of the path's end.", "eV": {"r²SCAN+rVV10": 0.07, "HSE06-D3(BJ)": 0.11, "rev-vdW-DF2": 0.08, "RPBE": 0.15, "ωB97M-V": 0.2}, "agreement": "The slab's 4 methods with dispersion span 0.13 eV.", "zero_point_term_to_add_eV": {"r²SCAN+rVV10": -0.1}}, {"quantity": "largest rise", "definition": "Each method's own largest rise from one state to a later one, between the reactants and the products, among the states that it calculated. In r²SCAN+rVV10 it's from the surface before the step to the products apart.", "eV": {"r²SCAN+rVV10": 1.87, "HSE06-D3(BJ)": 2.08, "rev-vdW-DF2": 1.56, "RPBE": 0.82, "ωB97M-V": 2.0}, "agreement": "The slab's 4 methods with dispersion span 0.52 eV, or 28% of r²SCAN+rVV10's value."}, {"quantity": "reaction energy", "definition": "The energy of the products apart less that of the surface before the step. It's negative where the step releases energy. The surface after was relaxed from this path's end, and may not be in its lowest form.", "eV": {"r²SCAN+rVV10": 1.87, "HSE06-D3(BJ)": 2.08, "rev-vdW-DF2": 1.56, "RPBE": 0.09, "ωB97M-V": 2.0}, "agreement": "The slab's 4 methods with dispersion agree on the sign, and span 0.52 eV, or 28% of r²SCAN+rVV10's value. RPBE, without dispersion, has the same sign as r²SCAN+rVV10."}, {"quantity": "reaction energy to the lowest product found", "definition": "The same equation's energy, to the lowest product of a separate search over sites and conformers, which a learned potential proposed and DFT relaxed. No path to that product was calculated. This case's series take this value. Its route or site, before it relaxed: at an OH bonded to three La, with the proton of a neighbour, an OH bonded to three La. In it O89 is bonded to H103, La75, La77 and La80; O100 is bonded to La108, La80 and La78; H103 is bonded to O89; La108 is bonded to O88, O100, O93, C133, C129, C128, C134 and C135.", "eV": {"r²SCAN+rVV10": 1.81, "HSE06-D3(BJ)": 2.02, "rev-vdW-DF2": 1.5, "RPBE": 0.04, "ωB97M-V": 1.93}, "agreement": "The slab's 4 methods with dispersion agree on the sign, and span 0.52 eV, or 29% of r²SCAN+rVV10's value. RPBE, without dispersion, has the same sign as r²SCAN+rVV10."}, {"quantity": "reaction energy before anything leaves", "definition": "The energy of the path's end less that of the surface before the step.", "eV": {"r²SCAN+rVV10": 0.81, "HSE06-D3(BJ)": 0.9, "rev-vdW-DF2": 0.69, "RPBE": 0.67, "ωB97M-V": 0.88}, "agreement": "The slab's 4 methods with dispersion agree on the sign, and span 0.21 eV, or 26% of r²SCAN+rVV10's value. RPBE, without dispersion, has the same sign as r²SCAN+rVV10.", "zero_point_term_to_add_eV": {"r²SCAN+rVV10": 0.03}}, {"quantity": "desorption energy of what leaves", "definition": "The energy of the products apart less that of the path's end. It includes the surface's relaxation afterwards, and no barrier to it was searched for.", "eV": {"r²SCAN+rVV10": 1.06, "HSE06-D3(BJ)": 1.18, "rev-vdW-DF2": 0.87, "RPBE": -0.59, "ωB97M-V": 1.12}, "agreement": "The slab's 4 methods with dispersion agree on the sign, and span 0.31 eV, or 29% of r²SCAN+rVV10's value. RPBE, without dispersion, has the opposite sign to r²SCAN+rVV10."}], "rate_constants": {"about": "log₁₀ of rates in s⁻¹ over one saddle at one site, by harmonic transition-state theory. Each takes its method's energies, and r²SCAN+rVV10's quantum vibrations of the atoms that the zero-point terms cover, with those under 50 cm⁻¹ raised to that. The spread is that of the methods with dispersion. It isn't the whole error, since tunnelling, other paths, anharmonic motion and the other atoms' entropy are left out. None is given where a barrier is too low for the theory, or from a molecule that the method binds by under 3kT. They haven't been checked against measurements, and aren't rates of growth or etching.", "tables": [{"of": "From the surface before the step over the saddle. The products lie above this saddle, so the whole step can be far slower.", "rates": [{"celsius": 100, "log10_per_second": {"r²SCAN+rVV10": 1.6, "HSE06-D3(BJ)": -0.1, "rev-vdW-DF2": 3.2, "RPBE": 2.5, "ωB97M-V": -1.0}, "spread_in_decades": 4.2}, {"celsius": 200, "log10_per_second": {"r²SCAN+rVV10": 3.9, "HSE06-D3(BJ)": 2.6, "rev-vdW-DF2": 5.2, "RPBE": 4.6, "ωB97M-V": 1.9}, "spread_in_decades": 3.3}, {"celsius": 300, "log10_per_second": {"r²SCAN+rVV10": 5.5, "HSE06-D3(BJ)": 4.4, "rev-vdW-DF2": 6.5, "RPBE": 6.0, "ωB97M-V": 3.7}, "spread_in_decades": 2.8}, {"celsius": 400, "log10_per_second": {"r²SCAN+rVV10": 6.5, "HSE06-D3(BJ)": 5.6, "rev-vdW-DF2": 7.4, "RPBE": 7.0, "ωB97M-V": 5.1}, "spread_in_decades": 2.3}]}, {"of": "Backwards from the path's end over the saddle. The molecule can desorb instead, so this doesn't rank gases by how readily they react.", "rates": [{"celsius": 100, "log10_per_second": {"r²SCAN+rVV10": null, "HSE06-D3(BJ)": null, "rev-vdW-DF2": null, "RPBE": null, "ωB97M-V": 11.0}}, {"celsius": 200, "log10_per_second": {"r²SCAN+rVV10": null, "HSE06-D3(BJ)": null, "rev-vdW-DF2": null, "RPBE": null, "ωB97M-V": 11.3}}, {"celsius": 300, "log10_per_second": {"r²SCAN+rVV10": null, "HSE06-D3(BJ)": null, "rev-vdW-DF2": null, "RPBE": null, "ωB97M-V": 11.5}}, {"celsius": 400, "log10_per_second": {"r²SCAN+rVV10": null, "HSE06-D3(BJ)": null, "rev-vdW-DF2": null, "RPBE": null, "ωB97M-V": 11.6}}]}]}, "states": {"about": "All of these are r²SCAN+rVV10's, unless a key names another method. An atom's number is its place in the cell, and a bonded neighbour is any atom within about 1.3 times the sum of the covalent radii, which at a saddle can be a mere contact. Energies count from the surface before the step, with any arriving gas far away. An imaginary wavenumber is from DFT's curvature along a direction that the optimiser's model gave, so its size is a lower limit. A slab's gap and edges are those of the whole thin slab at its k-points, surface states and underside included, so they aren't the material's own. Where a molecule has no bound empty level, its LUMO is a state of its box. The dipole is the whole cell's, and is positive where its positive end is on top.", "in_order": [{"state": "the surface before the step", "is": "a minimum", "energy_eV": 0.0, "lengths_Å": {"H96–C109": 2.12, "O93–H96": 0.98, "La108–C109": 4.09, "La108–C110": 3.61, "La108–C114": 2.91, "La108–C115": 3.06, "La108–C116": 3.81}, "bonded_neighbours_Å": {"O93": "H96 0.98, La108 2.47, La78 2.50, La74 2.53", "H96": "O93 0.98", "La108": "O88 2.18, O100 2.44, O93 2.47, C133 2.87, C134 2.88, C129 2.89, C128 2.89, C135 2.90, C114 2.91, C115 3.06", "C109": "H117 1.09, C110 1.41, C116 1.42", "C110": "C114 1.41, C109 1.41, C111 1.50", "C114": "H125 1.09, C110 1.41, C115 1.42, La108 2.91", "C115": "H126 1.08, C116 1.41, C114 1.42, La108 3.06", "C116": "H127 1.08, C115 1.41, C109 1.42"}, "bader_charges_e": {"O93": -1.33, "H96": 0.56, "La108": 2.02, "C109": -0.15, "C110": -0.07, "C114": -0.19, "C115": -0.16, "C116": -0.12}, "gap_eV": {"r²SCAN+rVV10": 3.29, "HSE06-D3(BJ)": 3.92}, "band_edges_from_the_vacuum_eV": {"r²SCAN+rVV10": {"highest_filled": -4.96, "lowest_empty": -1.68}, "HSE06-D3(BJ)": {"highest_filled": -5.35, "lowest_empty": -1.43}}, "dipole_e_Å": -0.09}, {"state": "the path's start", "is": "a minimum", "energy_eV": 0.06, "lengths_Å": {"H96–C109": 2.01, "O93–H96": 0.98, "La108–C109": 3.97, "La108–C110": 3.49, "La108–C114": 2.88, "La108–C115": 3.05, "La108–C116": 3.74}}, {"state": "the saddle", "is": "a saddle", "energy_eV": 0.89, "lengths_Å": {"H96–C109": 1.23, "O93–H96": 1.5, "La108–C109": 3.59, "La108–C110": 3.43, "La108–C114": 3.16, "La108–C115": 3.24, "La108–C116": 3.55}, "angles_deg": {"O93–H96–C109": 168, "La108–C109–H96": 48}, "imaginary_wavenumber_per_cm": 360, "bonded_neighbours_Å": {"O93": "La108 2.36, La78 2.42, La74 2.42", "H96": "C109 1.23", "La108": "O88 2.17, O93 2.36, O100 2.40, C133 2.89, C134 2.91, C129 2.91, C128 2.94, C135 2.95, C114 3.16", "C109": "H117 1.09, H96 1.23, C116 1.47, C110 1.48", "C110": "C114 1.37, C109 1.48, C111 1.50", "C114": "H125 1.08, C110 1.37, C115 1.45, La108 3.16", "C115": "H126 1.08, C116 1.37, C114 1.45", "C116": "H127 1.08, C115 1.37, C109 1.47"}, "bader_charges_e": {"O93": -1.32, "H96": 0.31, "La108": 2.01, "C109": -0.18, "C110": -0.07, "C114": -0.11, "C115": -0.1, "C116": -0.08}, "gap_eV": {"r²SCAN+rVV10": 3.38, "HSE06-D3(BJ)": 4.18}, "dipole_e_Å": 0.27}, {"state": "the path's end", "is": "a minimum", "energy_eV": 0.81, "lengths_Å": {"H96–C109": 1.11, "O93–H96": 2.1, "La108–C109": 3.71, "La108–C110": 3.65, "La108–C114": 3.4, "La108–C115": 3.31, "La108–C116": 3.49}, "bonded_neighbours_Å": {"O93": "La108 2.29, La74 2.40, La78 2.42", "H96": "C109 1.11", "La108": "O88 2.18, O93 2.29, O100 2.40, C133 2.91, C134 2.93, C129 2.95, C128 2.98, C135 2.98", "C109": "H117 1.10, H96 1.11, C116 1.49, C110 1.50", "C110": "C114 1.36, C111 1.50, C109 1.50", "C114": "H125 1.08, C110 1.36, C115 1.46", "C115": "H126 1.08, C116 1.35, C114 1.46", "C116": "H127 1.08, C115 1.35, C109 1.49"}, "bader_charges_e": {"O93": -1.34, "H96": 0.11, "La108": 2.0, "C109": -0.04, "C110": -0.06, "C114": -0.08, "C115": -0.08, "C116": -0.08}, "gap_eV": {"r²SCAN+rVV10": 2.88, "HSE06-D3(BJ)": 3.7}, "dipole_e_Å": 0.43}, {"state": "the surface after the step", "is": "a minimum", "bonded_neighbours_Å": {"O93": "La108 2.26, La74 2.43, La78 2.46", "La108": "O88 2.16, O93 2.26, O100 2.38, C129 2.90, C128 2.91, C133 2.92, C134 2.93, C135 2.94"}, "bader_charges_e": {"O93": -1.36, "La108": 1.99}, "gap_eV": {"r²SCAN+rVV10": 3.49, "HSE06-D3(BJ)": 4.02}, "band_edges_from_the_vacuum_eV": {"r²SCAN+rVV10": {"highest_filled": -4.94, "lowest_empty": -1.45}, "HSE06-D3(BJ)": {"highest_filled": -5.37, "lowest_empty": -1.36}}, "dipole_e_Å": 0.29}, {"state": "the leaving gas", "is": "a molecule of C₈H₁₂", "lengths_Å": {"H96–C109": 1.1}, "bonded_neighbours_Å": {"H96": "C109 1.10", "C109": "H96 1.10, H117 1.10, C116 1.50, C110 1.50", "C110": "C114 1.35, C111 1.50, C109 1.50", "C114": "H125 1.08, C110 1.35, C115 1.46", "C115": "H126 1.08, C116 1.35, C114 1.46", "C116": "H127 1.08, C115 1.35, C109 1.50"}, "bader_charges_e": {"H96": 0.02, "C109": 0.01, "C110": -0.05, "C114": -0.05, "C115": -0.04, "C116": -0.05}, "homo_lumo_gap_eV": {"r²SCAN+rVV10": 3.98, "HSE06-D3(BJ)": 4.78}}]}, "structures": {"about": "Positions in Å of the reacting groups and the atoms that hold them, with the vacuum along +z. The slab is periodic in its plane, so two bonded atoms may be printed a cell apart. The minima and saddles are r²SCAN+rVV10's.", "the path's start": "La74 2.13 7.94 15.89; La78 0.01 10.93 15.82; O93 1.39 9.70 17.49; H96 1.96 10.20 18.10; La108 0.10 8.30 19.07; C109 2.84 11.10 19.68; C110 1.54 11.26 20.22; C111 0.59 12.40 19.96; C112 -0.68 12.33 20.80; C113 1.26 13.77 20.12; C114 1.27 10.11 20.98; C115 2.37 9.22 20.88; C116 3.35 9.84 20.08; H117 3.41 11.84 19.12; H118 0.26 12.34 18.90; H119 -0.44 12.37 21.87; H120 -1.23 11.40 20.62; H121 -1.34 13.17 20.57; H122 2.15 13.87 19.50; H123 1.57 13.92 21.16; H124 0.58 14.58 19.85; H125 0.39 9.95 21.60; H126 2.50 8.30 21.44; H127 4.35 9.47 19.90", "the saddle": "La74 2.11 7.97 15.90; La78 0.06 10.91 15.89; O93 1.42 9.68 17.48; H96 2.13 10.48 18.53; La108 0.15 8.38 18.99; C109 2.56 10.99 19.56; C110 1.31 11.35 20.26; C111 0.39 12.45 19.82; C112 -0.97 12.42 20.51; C113 1.05 13.83 19.96; C114 1.08 10.40 21.23; C115 2.19 9.48 21.26; C116 3.10 9.85 20.31; H117 3.25 11.77 19.25; H118 0.21 12.30 18.74; H119 -0.87 12.57 21.59; H120 -1.48 11.47 20.34; H121 -1.60 13.23 20.12; H122 2.01 13.88 19.46; H123 1.22 14.07 21.02; H124 0.40 14.61 19.54; H125 0.21 10.34 21.87; H126 2.28 8.64 21.95; H127 4.05 9.37 20.12", "the path's end": "La74 2.10 7.95 15.89; La78 0.11 10.89 15.93; O93 1.46 9.63 17.49; H96 2.34 10.96 18.86; La108 0.21 8.41 18.97; C109 2.37 11.28 19.92; C110 0.99 11.70 20.34; C111 0.25 12.83 19.69; C112 -1.18 12.97 20.21; C113 1.00 14.16 19.80; C114 0.57 10.85 21.31; C115 1.61 9.87 21.59; C116 2.67 10.10 20.78; H117 3.12 12.07 20.02; H118 0.19 12.60 18.62; H119 -1.19 13.22 21.27; H120 -1.75 12.05 20.07; H121 -1.68 13.78 19.68; H122 2.01 14.10 19.39; H123 1.09 14.48 20.85; H124 0.47 14.94 19.26; H125 -0.39 10.89 21.81; H126 1.53 9.09 22.34; H127 3.61 9.56 20.77"}, "run_times": ["search for the lowest product with the learned potential PET-MAD and D3(BJ), 2 runs (146 to 166 atoms): 421 to 1,661 s each on 16 vCPUs (AMD EPYC, Intel Xeon).", "first guesses at the step's saddles with the learned potential PET-MAD and D3(BJ), 2 runs (146 to 166 atoms): 888 to 1,249 s each on 16 vCPUs (AMD EPYC).", "relaxations with a learned potential, and not DFT, 2 runs (126 to 146 atoms): 11 to 78 s each on one shared H100.", "checks of the proposed structures with the learned potential PET-MAD and D3(BJ), 3 runs (146 to 166 atoms): 105 to 157 s each on 8 vCPUs (AMD EPYC, Intel Xeon).", "r²SCAN+rVV10 relaxation in our DFT code, with the learned potential PET-MAD choosing the steps, 11 runs (108 to 146 atoms): 58 to 204 s each on 16 vCPUs (AMD EPYC, Intel Xeon).", "r²SCAN+rVV10 single point in our DFT code, with a search for lower electronic states, 15 runs (108 to 146 atoms): 65 to 515 s each on 16 vCPUs (AMD EPYC, Intel Xeon).", "r²SCAN+rVV10 relaxation of a molecule in our DFT code, with the learned potential PET-MAD choosing the steps (58 atoms): 54 s on 16 vCPUs (AMD EPYC).", "r²SCAN+rVV10 single point of a molecule in our DFT code, with a search for lower electronic states (58 atoms): 45 s on 16 vCPUs (AMD EPYC).", "search for the step's paths with the learned potential PET-MAD and D3(BJ) (146 atoms): 6,276 s on 16 vCPUs (AMD EPYC).", "searches for saddles and their ends with a learned potential, and not DFT, 3 runs (146 atoms): 24 to 312 s each on one shared H100.", "turning groups about their bonds, with no energies: 3 s on 4 vCPUs (AMD EPYC).", "r²SCAN+rVV10 search for saddles and their ends in our DFT code, with the learned potential PET-MAD choosing the steps (146 atoms): 1,797 s on 16 vCPUs (Intel Xeon).", "r²SCAN+rVV10 relaxation of a molecule in our DFT code, with the learned potential PET-MAD choosing the steps, 2 runs (20 atoms): 28 to 29 s each on 8 vCPUs (AMD EPYC).", "r²SCAN+rVV10 single point of a molecule in our DFT code, with a search for lower electronic states, 2 runs (20 atoms): 63 s each on 8 vCPUs (AMD EPYC).", "rev-vdW-DF2 single point in our DFT code, with a search for lower electronic states, 2 runs (126 to 146 atoms): 65 to 187 s each on 16 vCPUs (AMD EPYC, Intel Xeon).", "RPBE single point in our DFT code, with a search for lower electronic states, 2 runs (126 to 146 atoms): 61 to 88 s each on 16 vCPUs (Intel Xeon).", "HSE06-D3(BJ) single point in our DFT code, with a search for lower electronic states, 2 runs (126 to 146 atoms): 18 to 19 s each on one H100.", "ωB97M-V single point in our DFT code, with a search for lower electronic states, 2 runs (126 to 146 atoms): 40 to 42 s each on one H100.", "rev-vdW-DF2 single point of a molecule in our DFT code, with a search for lower electronic states (20 atoms): 31 s on 8 vCPUs (AMD EPYC 9755).", "RPBE single point of a molecule in our DFT code, with a search for lower electronic states (20 atoms): 16 s on 8 vCPUs (AMD EPYC 9755).", "HSE06-D3(BJ) single point of a molecule in our DFT code, with a search for lower electronic states (20 atoms): 12 s on one H100.", "ωB97M-V single point of a molecule in our DFT code, with a search for lower electronic states (20 atoms): 15 s on one H100.", "rev-vdW-DF2 single points on 3 structures in our DFT code, with a search for lower electronic states (146 atoms): 739 s on 16 vCPUs (Intel Xeon).", "RPBE single points on 3 structures in our DFT code, with a search for lower electronic states (146 atoms): 344 s on 16 vCPUs (Intel Xeon).", "HSE06-D3(BJ) single points on 3 structures in our DFT code, with a search for lower electronic states (146 atoms): 53 s on one H100.", "ωB97M-V single points on 3 structures in our DFT code, with a search for lower electronic states (146 atoms): 113 s on one H100.", "r²SCAN+rVV10 force constants by finite differences in our DFT code, 4 runs (126 to 146 atoms): 404 to 2,215 s each on 16 vCPUs (AMD EPYC, Intel Xeon).", "r²SCAN+rVV10 force constants by finite differences in our DFT code (20 atoms): 574 s on 8 vCPUs (AMD EPYC 9755)."]}